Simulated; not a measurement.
{"formula": "Fe(NH3)2C2O4", "space_group": "C2/c", "property": "magnetic ground state among collinear orders", "method": {"name": "r²SCAN+U+rVV10 (U = 2.5 eV on Fe)", "program": "dft", "known_error": "On oxides and halides with a U in our tests, it told rightly whether a magnet has a net moment or is an antiferromagnet in 158 of 184, missed measured ordered moments by 0.3 μB on average, and gave an order to 10 of 11 that really have none. Its competing phases and elements may have used one too. Put on one zero, their energies agreed within 0.13 meV per atom in nine of ten, but about one magnetic run in fifty ended in another state."}, "notes": ["The moments are spins alone, and a site's is that within a sphere whose radius is about 0.4 of its atom's shortest bond.", "In our tests on oxides, the gap in r²SCAN with a U missed measured ones by 0.5 eV on average, and was about as often too wide as too narrow."], "caution": "Some of these results are doubtful; see the notes after them.", "structure": {"cell": {"a": 13.175, "b": 6.731, "c": 8.809, "beta": 128.27}, "sites": [["Fe", "4e", 0, 0.2615, 0.25], ["C", "8f", 0.0587, 0.056, 0.5881], ["O", "8f", 0.095, 0.2095, 0.5518], ["O", "8f", 0.1094, -0.0134, 0.7527], ["N", "8f", 0.1504, 0.4624, 0.3243], ["H", "8f", 0.129, 0.4208, 0.7349], ["H", "8f", 0.2021, 0.4828, 0.9614], ["H", "8f", 0.2157, 0.3776, 0.327]], "relaxed_in": "r²SCAN+U+rVV10 (U = 2.5 eV on Fe)", "starting_structure": "a measured one from the Crystallography Open Database"}, "values": {"magnetic_order": "antiferromagnetic", "kind_of_order_is_decided_in_this_method": true, "net_moment_μB_per_formula_unit": 0.0, "site_moments_μB": {"Fe": [3.5, -3.5]}, "list_of_orders": [{"order": "the ground state's order (spins opposed in all of the Fe–Fe pairs at 5.18 Å and all at 5.45 Å)", "energy_meV_per_magnetic_atom": -5.0}, {"order": "spins opposed in none of the Fe–Fe pairs at 5.18 Å and all at 5.45 Å", "energy_meV_per_magnetic_atom": -4.9}, {"order": "spins opposed in half of the Fe–Fe pairs at 5.18 Å and none at 5.45 Å", "energy_meV_per_magnetic_atom": -4.9}, {"order": "spins opposed in all of the Fe–Fe pairs at 5.18 Å and half at 5.45 Å", "energy_meV_per_magnetic_atom": -2.5}, {"order": "parallel spins", "energy_meV_per_magnetic_atom": 0}]}, "ground_state": {"method": "r²SCAN+U+rVV10", "program": "dft", "energy_above_hull_meV_per_atom": 54}, "notes_on_the_results": {"notes": ["By their coarse meshes of k-points, the list's energies can be several meV off.", "Spins are opposed in all of the Fe–Fe pairs at 5.18 Å and in all at 5.45 Å. The spins form alternating (001) layers, 3.5 Å apart.", "This is the lowest state found from 11 collinear starts. The list's distances and energies, per Fe, are from rougher runs with fewer k-points, on the structure relaxed from parallel spins. With the two compared states relaxed and with the full k-points, this state lies 5.0 meV per Fe below parallel spins. The list leaves out further states, from −2.5 up.", "The electrons with a U may settle in several states, and this is the lowest that a search found in this cell."]}}